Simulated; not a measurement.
{"material": "amorphous In₅₀Ga₃₁W₁₉ oxide", "nominal_atomic_percent": {"Ga": 11.13, "In": 17.95, "O": 64.09, "W": 6.82}, "how_its_cells_were_made": "The learned potential PET-MAD-S 1.6 cooled 6 melts of about 102 atoms (starting temperature 2900 to 3600 K) at 64 to 80 K/ps, with its pressure corrected to DFT's, to 45% of their starting temperature, and then to 300 K in a few ps. VASP, in r²SCAN+rVV10 without spin, then relaxed each glass's atoms and volume at 0 K. Springs kept the hot anions from pairing. So fast a quench leaves more disorder than a real glass has, and the composition may really crystallise or unmix.", "cell": "Number 4 of 6. One cell's values scatter about the glass's.", "atoms_in_the_cell": {"Ga": 11, "In": 19, "O": 66, "W": 7}, "structure": {"method": "A learned potential's quench, last relaxed in r²SCAN+rVV10 by our DFT code.", "cubic_cell_side_angstrom": 11.067, "positions_angstrom": {"Ga": [[10.38, 7.72, 6.44], [9.44, 8.17, 3.51], [3.88, 9.68, 2.35], [7.32, 10.28, 2.62], [10.99, 3.62, 2.04], [10.28, 6.65, 0.75], [8.77, 1.6, 2.83], [4.27, 9.04, 6.98], [10.56, 10.98, 3.77], [2.55, 0.58, 4.2], [3.02, 2.32, 9.44]], "In": [[8.73, 3.98, 0.14], [5.82, 8.18, 4.38], [1.76, 4.94, 6.97], [1.79, 0.93, 1.18], [3.07, 10.04, 9.96], [4.06, 2.58, 6.54], [5.79, 3.28, 9.98], [1.81, 8.2, 4.61], [3.57, 5.17, 4.44], [1.22, 10.5, 7.33], [3.4, 3.54, 1.65], [5.31, 1.72, 3.74], [1.09, 7.36, 9.16], [9.07, 5.31, 8.58], [7.71, 7.85, 0.15], [6.3, 5.35, 6.95], [10.87, 2.57, 8.31], [9.52, 4.82, 5.08], [0.54, 2.52, 5.04]], "O": [[2.13, 0.9, 10.1], [7.01, 1.13, 2.86], [6.07, 9.59, 6.88], [4.7, 7.8, 8.31], [1.96, 6.2, 5.27], [7.71, 8.8, 3.72], [4.0, 2.91, 10.9], [1.41, 3.01, 1.21], [5.74, 7.12, 10.65], [3.94, 8.26, 5.38], [9.81, 6.89, 4.88], [10.98, 3.92, 6.56], [10.8, 9.24, 4.22], [1.02, 9.44, 9.26], [7.38, 6.72, 8.35], [8.26, 4.8, 6.69], [7.63, 3.84, 9.45], [6.63, 1.48, 10.98], [0.93, 8.59, 6.55], [8.84, 0.15, 10.22], [9.07, 2.12, 7.19], [9.84, 8.72, 10.18], [10.98, 4.05, 3.81], [10.3, 3.96, 9.67], [0.94, 0.94, 3.16], [2.57, 6.11, 8.5], [10.86, 0.44, 8.52], [9.45, 7.94, 1.7], [6.62, 7.26, 6.1], [5.12, 5.09, 8.89], [9.77, 1.55, 4.41], [4.98, 3.81, 3.14], [6.38, 2.25, 5.88], [4.6, 4.6, 6.21], [3.04, 10.35, 0.93], [3.55, 5.62, 0.08], [9.15, 10.84, 2.53], [3.01, 7.91, 10.49], [3.22, 10.24, 7.82], [3.96, 7.86, 1.89], [0.12, 10.77, 0.57], [1.91, 3.04, 8.15], [2.63, 9.89, 3.68], [7.13, 6.61, 1.93], [1.27, 0.66, 5.69], [9.53, 2.53, 1.48], [4.6, 2.22, 8.46], [2.73, 5.39, 2.4], [5.13, 10.51, 10.0], [8.93, 8.75, 7.03], [5.48, 9.97, 3.16], [8.91, 6.25, 10.57], [7.82, 4.5, 3.71], [8.05, 11.02, 5.76], [10.71, 6.52, 7.84], [3.46, 1.54, 2.66], [6.64, 4.13, 1.1], [5.35, 6.19, 3.73], [7.12, 9.85, 0.74], [0.92, 6.72, 0.11], [7.31, 9.11, 9.31], [7.01, 0.6, 8.41], [2.49, 3.43, 5.31], [10.01, 5.04, 1.51], [1.43, 7.57, 2.5], [4.08, 0.96, 5.23]], "W": [[6.81, 10.96, 10.24], [4.37, 6.57, 9.68], [7.27, 8.38, 7.59], [7.6, 1.24, 6.79], [6.53, 5.11, 2.65], [2.55, 6.91, 1.27], [10.44, 10.38, 10.09]]}}, "density": {"method": "The volume that VASP's r²SCAN+rVV10 gave after the learned potential's quench.", "known_error": "It was 4% from the measured density (root mean square) in 45 oxide glasses and dense films.", "g_per_cm3": 6.48}, "thermal_conductivity": {"method": "Calculated by the harmonic theory of Allen and Feldman, in r²SCAN+rVV10 without spin, by our plane-wave PAW DFT code. That relaxed the cell's atoms again at its volume, to 0.003 eV/Å, and found its force constants by perturbation theory, at 500 eV and Γ. They were interpolated to 4×4×4 wavevectors, with the long-ranged forces of the Born charges. A mode's diffusivity sums its couplings to the others by the heat flux, and we gave that sum's delta function a Gaussian's standard deviation of 0.99 meV, which is four spacings of the lower half of the modes. The modes have Bose–Einstein statistics, and the structure is frozen at every temperature. Anharmonicity, the long free paths of sound waves, any electrons' heat and a film's interfaces are left out.", "known_error": "It usually reads low, and it failed its check on films. For about 55 bulk oxide glasses at room temperature, it gave a median 0.8 of the measured value, and 0.65 to 1.1 for eight in ten. About a quarter of those were measured as diffusivities, which we multiplied by our own heat capacities. For 19 oxide and nitride films the median was 0.8 too, but that range was 0.5 to 1.6, and it predicted the changes between one laboratory's films no better than assuming none. In–Zn and In–Ga–Zn oxides read 0.45 to 0.75, and no oxide of Hf or Zr could be checked. Other temperatures are nearly unchecked, and the cold values can be much lower still, as Si₃N₄'s was at 100 K.", "at_300_k_w_per_m_k": 0.671, "along_x_y_and_z_at_300_k_w_per_m_k": [0.73, 0.622, 0.663], "by_temperature_w_per_m_k": {"100 K": 0.401, "150 K": 0.513, "200 K": 0.586, "250 K": 0.636, "300 K": 0.671, "400 K": 0.715, "500 K": 0.74, "600 K": 0.754}}, "dielectric_response": {"method": "Perturbation theory in r²SCAN+rVV10 by our DFT code, on a shifted 2×2×2 mesh, with the ions' part from the harmonic modes at Γ. One soft mode can dominate that part in a cell.", "known_error": "These weren't themselves checked against measurements. In 356 oxide cells both constants were a median 2% above those of a method in VASP, whose static constant erred by about 25% against measured oxides. That one was 1.6 to 1.8 times too high for five of nine films with much La or Zr, and only 0.4 to 0.6 of the four highest measured constants, those of Nb₂O₅, SrTa₂O₆, LaLuO₃ and a bismuth borate.", "electronic_dielectric_constant": 4.1, "static_dielectric_constant": 14.8, "mean_born_charges_e": {"Ga": 2.96, "In": 3.42, "O": -2.07, "W": 5.56}}, "run_times": ["r²SCAN+rVV10 relaxation, perturbation theory with a field and Allen–Feldman sums in our DFT code (103 atoms): 717 s on 16 vCPUs (AMD EPYC)."]}